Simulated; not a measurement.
{"formula": "PdSbO4", "space_group": "P2/c", "property": "altermagnetism and spin splitting", "method": {"name": "r²SCAN", "program": "dft", "known_error": "Its classing of a given order agreed with a second analysis for all 137 antiferromagnets in our tests, so it is as sure as the calculated order and structure."}, "notes": ["These values belong to the calculated collinear order, which may well not be the real one, and another order would have others.", "The values leave out spin–orbit coupling.", "The remaining notes are on the crystal's structure and ground state.", "r²SCAN can choose the wrong magnetic order, or give one to a crystal that really has none."], "caution": "The crystal's structure or ground state is in some doubt; see the notes after the results.", "structure": {"cell": {"a": 4.647, "b": 5.758, "c": 5.177, "beta": 93.55}, "sites": [["Pd", "2e", 0, 0.1539, 0.25], ["Sb", "2f", 0.5, 0.6548, 0.25], ["O", "4g", 0.2386, 0.114, 0.5818], ["O", "4g", 0.2758, 0.3941, 0.0641]], "relaxed_in": "r²SCAN", "starting_structure": "a calculated one from the Open Quantum Materials Database"}, "values": {"is_altermagnet": false, "largest_spin_moment_within_a_sphere_μB": 0.55}, "ground_state": {"method": "r²SCAN", "program": "dft", "energy_above_hull_meV_per_atom": 43, "magnetic_order": "antiferromagnetic"}, "notes_on_the_results": {"notes": ["In the calculated order, spins are parallel out to 3.14 Å, and opposed in all of the Pd–Pd pairs at 4.65 Å and in none at 4.75 Å. The real crystal's pattern can be another.", "It isn't an altermagnet, since a translation takes one spin's atoms to the other's, which makes the two spins' bands the same at every k-point. None of the orders that were searched is one.", "The remaining notes are on the crystal's structure and ground state.", "The crystal lies 43 meV per atom above another structure of this formula, one from OQMD in space group I4_1md.", "Without a U, the gap in r²SCAN of a compound with moments on an open d shell can be several times too narrow."]}}